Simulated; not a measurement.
{"material": "amorphous Hf₀.₉Si₀.₁O₂ on Ga₂AsP", "family": "amorphous insulators on silicon, germanium and other cubic channels", "design": {"channel": "Ga2AsP", "host": "Hf", "guest": "Si", "share": 0.1, "nitrogen": 0}, "what": "one periodic stack of amorphous Hf₀.₉Si₀.₁O₂ and Ga₂AsP(001), with two interfaces", "formula": "Ga48Hf36As20O92P20Si4", "method": "A stack is periodic, with two abrupt interfaces on Ga₂AsP(001), and has no native oxide, interlayer, hydrogen or fixed charge. Both of the channel's faces end in Ga. The insulator has just enough extra anions to take the electrons of the faces' cut bonds. The channel is an unstrained, ordered cell of eight atoms, and not a random alloy. The insulator was melted and quenched between the faces by the learned potential PET-MAD, with every mass set to 25 u, under restraints that keep the channel whole, its back bonds free of anions, the anions apart and the film unpolarised. Then r²SCAN relaxed it for up to about eight steps at one k-point, with the channel's inner planes held, and lined up the two sides by the potentials at their atoms. The insulator's edges are medians over 6 cells of the glass alone, which PET-MAD quenched and r²SCAN relaxed. They are from PBE0 with 1/ε∞ of exact exchange, in one snapshot of PET-MAD's zero-point and 300 K vibrations. The channel's edges are HSE06's at r²SCAN's lattice, with the valence edge raised as spin–orbit coupling raises r²SCAN's. The code is our DFT code, but for the channel's lattice and spin–orbit shift and the glass's ε∞, which are VASP's.", "check_against_measurements": {"summary": "This method failed its check, against internal photoemission from one group on 12 channels and photoemission from seven groups on silicon. Between channels, a change in the insulator's conduction edge over the channel's valence edge was 0.68 eV off (root mean square), where 0.5 was allowed and predicting no change gives 0.70. A change of insulator was 0.69 eV off for electrons, against 0.64, and 0.87 for holes, against 0.92. Without silica, both were about twice as far off as predicting no change. Against internal photoemission, the conduction edges of insulators other than silica lay 0.5 eV too low on silicon, on average, and 0.5 eV too high on germanium. Barriers for holes were 0.7 eV too high on average, and Al₂O₃'s and HfO₂'s on silicon 0.9 to 2.3 eV too high. Nine of the alloy channels weren't compared, SiGe among them. The channel's gap, which the barrier for electrons subtracts, is unchecked, as are the density, the permittivity and the bonds.", "properties": {}}, "caveats": ["The potential feels no long-range field, and it sets where the ions near the interface end up, and so the interface's dipole. Melting eight pairs again in r²SCAN moved their mean barriers by up to 0.7 eV, and the standard errors leave that out.", "A stack has a gap if r²SCAN gives it over 0.3 eV at its one k-point. The others are averaged in, and the mean is unsound if they are the majority.", "By our own rule, a cell is partly crystallised if its cations' strongest Bragg peak is over half a perfect crystal's. Glassy ones have 0.15 to 0.4 of it, and some lie between.", "The hybrid's gaps of these glasses can miss those of real films by about 2 eV either way. Silica's is 9.9 eV against a measured 8.9 (Afanas'ev and Stesmans, 2000)."], "this_stack": {"electron_barrier_ev": 1.504, "hole_barrier_ev": 3.161, "r2scan_gap_at_one_k_point_ev": 2.025}, "mean_of_all_stacks": {"electron_barrier_ev": 1.843, "hole_barrier_ev": 2.821, "percent_with_a_gap": 100.0}, "partly_crystallised": false, "strongest_bragg_peak_of_the_cations": 0.255, "mean_atom_of_the_channel_faces": {"bonds_to_insulator_anions": 2.062, "bonds_to_insulator_cations": 0.062, "bonds_along_the_face": 0.0, "share_with_under_four_bonds": 0.0}, "largest_force_left_ev_angstrom": 0.087, "quench_ps": 13.8, "structure_from_learned_potential": {"lattice_angstrom": [[11.115, 0.0, 0.0], [0.0, 11.115, 0.0], [0.0, 0.0, 30.378]], "sites_fractional": [["Ga", 0.9906, 0.9701, 0.4592], ["Ga", 0.2994, 0.2666, 0.4639], ["Ga", 0.0088, 0.4866, 0.4536], ["Ga", 0.2674, 0.7803, 0.4636], ["Ga", 0.4844, 0.9934, 0.4588], ["Ga", 0.7715, 0.2763, 0.448], ["Ga", 0.5036, 0.4707, 0.456], ["Ga", 0.7499, 0.7893, 0.4682], ["P", 0.1474, 0.3716, 0.4153], ["As", 0.3778, 0.1267, 0.4108], ["P", 0.1343, 0.879, 0.4122], ["As", 0.3733, 0.6221, 0.4183], ["P", 0.6312, 0.3782, 0.4051], ["As", 0.8778, 0.1154, 0.4126], ["P", 0.6264, 0.8829, 0.4146], ["As", 0.8757, 0.6372, 0.4163], ["Ga", 0.0104, 0.2483, 0.3684], ["Ga", 0.2449, 0.0032, 0.3652], ["Ga", 0.0071, 0.7512, 0.3676], ["Ga", 0.2491, 0.5061, 0.3672], ["Ga", 0.5079, 0.2499, 0.3643], ["Ga", 0.7453, 0.0024, 0.3655], ["Ga", 0.5038, 0.7462, 0.3694], ["Ga", 0.7555, 0.5109, 0.3657], ["P", 0.125, 0.125, 0.3202], ["As", 0.375, 0.375, 0.3202], ["P", 0.125, 0.625, 0.3202], ["As", 0.375, 0.875, 0.3202], ["P", 0.625, 0.125, 0.3202], ["As", 0.875, 0.375, 0.3202], ["P", 0.625, 0.625, 0.3202], ["As", 0.875, 0.875, 0.3202], ["Ga", 0.0044, 0.0, 0.2744], ["Ga", 0.2456, 0.25, 0.2744], ["Ga", 0.0044, 0.5, 0.2744], ["Ga", 0.2456, 0.75, 0.2744], ["Ga", 0.5044, 0.0, 0.2744], ["Ga", 0.7456, 0.25, 0.2744], ["Ga", 0.5044, 0.5, 0.2744], ["Ga", 0.7456, 0.75, 0.2744], ["P", 0.125, 0.375, 0.2287], ["As", 0.375, 0.125, 0.2287], ["P", 0.125, 0.875, 0.2287], ["As", 0.375, 0.625, 0.2287], ["P", 0.625, 0.375, 0.2287], ["As", 0.875, 0.125, 0.2287], ["P", 0.625, 0.875, 0.2287], ["As", 0.875, 0.625, 0.2287], ["Ga", 0.0044, 0.25, 0.1829], ["Ga", 0.2456, 0.0, 0.1829], ["Ga", 0.0044, 0.75, 0.1829], ["Ga", 0.2456, 0.5, 0.1829], ["Ga", 0.5044, 0.25, 0.1829], ["Ga", 0.7456, 0.0, 0.1829], ["Ga", 0.5044, 0.75, 0.1829], ["Ga", 0.7456, 0.5, 0.1829], ["P", 0.125, 0.125, 0.1372], ["As", 0.375, 0.375, 0.1372], ["P", 0.125, 0.625, 0.1372], ["As", 0.375, 0.875, 0.1372], ["P", 0.625, 0.125, 0.1372], ["As", 0.875, 0.375, 0.1372], ["P", 0.625, 0.625, 0.1372], ["As", 0.875, 0.875, 0.1372], ["Ga", 0.0004, 0.0041, 0.0942], ["Ga", 0.2471, 0.2505, 0.0856], ["Ga", 0.0051, 0.5012, 0.0891], ["Ga", 0.2497, 0.7451, 0.0898], ["Ga", 0.4997, 0.0041, 0.0888], ["Ga", 0.7457, 0.2478, 0.0904], ["Ga", 0.4999, 0.5023, 0.0901], ["Ga", 0.7491, 0.7437, 0.092], ["P", 0.1244, 0.382, 0.0386], ["As", 0.3735, 0.1204, 0.0345], ["P", 0.1241, 0.8835, 0.05], ["As", 0.3725, 0.6192, 0.039], ["P", 0.6181, 0.3714, 0.0432], ["As", 0.8747, 0.1193, 0.0456], ["P", 0.6207, 0.8679, 0.0493], ["As", 0.8849, 0.6341, 0.0453], ["Ga", 0.0047, 0.2408, 0.9981], ["Ga", 0.1902, 0.0243, 0.9955], ["Ga", 0.0169, 0.8158, 0.9901], ["Ga", 0.2617, 0.485, 0.9856], ["Ga", 0.4895, 0.2694, 0.9913], ["Ga", 0.7561, 0.9691, 0.0048], ["Ga", 0.5205, 0.7391, 0.9991], ["Ga", 0.7336, 0.517, 0.0085], ["O", 0.1484, 0.7496, 0.5032], ["O", 0.5625, 0.116, 0.7032], ["O", 0.2166, 0.79, 0.6496], ["Hf", 0.0864, 0.9916, 0.7343], ["O", 0.1624, 0.336, 0.8105], ["O", 0.2248, 0.584, 0.5847], ["O", 0.743, 0.0524, 0.6584], ["O", 0.2544, 0.3913, 0.6745], ["Hf", 0.4504, 0.3559, 0.8984], ["O", 0.6735, 0.4378, 0.5639], ["O", 0.5223, 0.6951, 0.8341], ["O", 0.8909, 0.7998, 0.6631], ["Hf", 0.7285, 0.3124, 0.8194], ["O", 0.5478, 0.5128, 0.8912], ["Hf", 0.4321, 0.5079, 0.7021], ["O", 0.2382, 0.2025, 0.5129], ["O", 0.5221, 0.0632, 0.5154], ["O", 0.9949, 0.6881, 0.9523], ["O", 0.3411, 0.8849, 0.586], ["O", 0.2562, 0.6888, 0.7732], ["O", 0.6357, 0.1433, 0.7874], ["O", 0.4394, 0.8084, 0.6647], ["O", 0.718, 0.2766, 0.5059], ["O", 0.1351, 0.5883, 0.8343], ["O", 0.3938, 0.1459, 0.7861], ["Hf", 0.7937, 0.0359, 0.8077], ["O", 0.4692, 0.6574, 0.7394], ["Hf", 0.9646, 0.9128, 0.6174], ["O", 0.7364, 0.6865, 0.7749], ["O", 0.4469, 0.5446, 0.6346], ["O", 0.6553, 0.8045, 0.5201], ["Hf", 0.3462, 0.2875, 0.6304], ["O", 0.8553, 0.602, 0.7055], ["O", 0.8024, 0.5043, 0.9492], ["O", 0.3959, 0.8718, 0.4892], ["O", 0.9107, 0.2526, 0.7141], ["O", 0.1086, 0.0094, 0.5875], ["O", 0.2166, 0.5615, 0.9353], ["Hf", 0.31, 0.7874, 0.715], ["Hf", 0.2441, 0.4972, 0.7947], ["O", 0.9749, 0.7455, 0.5876], ["Hf", 0.8743, 0.7857, 0.7315], ["O", 0.905, 0.8384, 0.4869], ["O", 0.4824, 0.3244, 0.5891], ["Hf", 0.0378, 0.9716, 0.8951], ["O", 0.9435, 0.7309, 0.7936], ["O", 0.6287, 0.4933, 0.8064], ["O", 0.8531, 0.8545, 0.9756], ["Hf", 0.4906, 0.8876, 0.5504], ["O", 0.8548, 0.4246, 0.7841], ["Hf", 0.2339, 0.9691, 0.6364], ["O", 0.6743, 0.0559, 0.9643], ["O", 0.8782, 0.6502, 0.8811], ["Hf", 0.6098, 0.4431, 0.6286], ["O", 0.1112, 0.4619, 0.7389], ["Hf", 0.2228, 0.1628, 0.818], ["O", 0.8814, 0.39, 0.4694], ["O", 0.3777, 0.377, 0.9615], ["Si", 0.7093, 0.0373, 0.606], ["Hf", 0.344, 0.6945, 0.6132], ["O", 0.5657, 0.2589, 0.935], ["O", 0.8949, 0.9259, 0.8465], ["Hf", 0.9978, 0.3107, 0.7666], ["O", 0.3871, 0.4004, 0.7539], ["Hf", 0.6474, 0.6313, 0.5468], ["O", 0.4461, 0.3326, 0.4869], ["Hf", 0.5717, 0.7816, 0.7697], ["O", 0.6641, 0.1555, 0.5818], ["Hf", 0.5653, 0.24, 0.5369], ["O", 0.5799, 0.5656, 0.4943], ["O", 0.9841, 0.3047, 0.5526], ["Hf", 0.8441, 0.4161, 0.5351], ["Hf", 0.8837, 0.6232, 0.6387], ["O", 0.0615, 0.5226, 0.6522], ["Hf", 0.0985, 0.4588, 0.584], ["O", 0.7059, 0.7931, 0.8976], ["O", 0.8761, 0.2015, 0.8048], ["O", 0.8876, 0.9688, 0.7525], ["O", 0.6688, 0.3259, 0.7447], ["O", 0.1917, 0.3066, 0.5939], ["Hf", 0.7564, 0.1603, 0.9236], ["O", 0.8197, 0.6099, 0.5226], ["O", 0.4615, 0.8971, 0.741], ["Hf", 0.8133, 0.7647, 0.8376], ["O", 0.0383, 0.5215, 0.5166], ["O", 0.4709, 0.9632, 0.8654], ["Hf", 0.0799, 0.6116, 0.8993], ["O", 0.1693, 0.9455, 0.7933], ["O", 0.1307, 0.0928, 0.8654], ["O", 0.1196, 0.1538, 0.9712], ["O", 0.0636, 0.8076, 0.7328], ["O", 0.3587, 0.2151, 0.8667], ["O", 0.9007, 0.0647, 0.9178], ["Hf", 0.5101, 0.1226, 0.84], ["Hf", 0.0989, 0.1635, 0.5475], ["Si", 0.1624, 0.4966, 0.6897], ["O", 0.6811, 0.8411, 0.716], ["O", 0.3394, 0.1147, 0.6356], ["O", 0.465, 0.7928, 0.9459], ["O", 0.1068, 0.1602, 0.762], ["Hf", 0.5627, 0.938, 0.6832], ["O", 0.2665, 0.6045, 0.6935], ["Hf", 0.1187, 0.7723, 0.8046], ["O", 0.6189, 0.5154, 0.6946], ["Si", 0.5247, 0.545, 0.8402], ["O", 0.8303, 0.9815, 0.5847], ["O", 0.6974, 0.11, 0.8634], ["Si", 0.8761, 0.4017, 0.9214], ["Hf", 0.7322, 0.5176, 0.7462], ["O", 0.561, 0.3005, 0.846], ["O", 0.7134, 0.6083, 0.617], ["O", 0.0523, 0.9981, 0.6667], ["O", 0.8815, 0.288, 0.9564], ["Hf", 0.5311, 0.814, 0.8889], ["O", 0.0932, 0.7986, 0.871], ["O", 0.7923, 0.339, 0.8827], ["Hf", 0.7475, 0.2107, 0.6944], ["O", 0.4817, 0.3305, 0.6787], ["O", 0.0027, 0.4478, 0.9045], ["O", 0.0199, 0.0703, 0.5035], ["Hf", 0.9902, 0.7028, 0.5239], ["O", 0.3879, 0.4895, 0.8356], ["O", 0.4867, 0.7112, 0.5689], ["Hf", 0.8082, 0.6954, 0.9424], ["O", 0.6787, 0.8873, 0.8116], ["O", 0.1163, 0.9173, 0.9527], ["O", 0.6564, 0.6512, 0.9801], ["O", 0.5936, 0.9427, 0.6088], ["O", 0.2524, 0.9619, 0.7057], ["O", 0.7334, 0.3264, 0.6492], ["Hf", 0.4986, 0.2452, 0.7431], ["O", 0.9188, 0.4976, 0.5914]]}, "structure_after_r2scan": {"lattice_angstrom": [[11.115, 0.0, 0.0], [0.0, 11.115, 0.0], [0.0, 0.0, 30.378]], "sites_fractional": [["Ga", 0.9858, 0.9693, 0.4594], ["Ga", 0.2948, 0.2651, 0.464], ["Ga", 0.0062, 0.4853, 0.4544], ["Ga", 0.2623, 0.7786, 0.4636], ["Ga", 0.4812, 0.992, 0.459], ["Ga", 0.7691, 0.2748, 0.4482], ["Ga", 0.4988, 0.4687, 0.4562], ["Ga", 0.7469, 0.7882, 0.4681], ["P", 0.1449, 0.3709, 0.4157], ["As", 0.3757, 0.1259, 0.411], ["P", 0.1316, 0.879, 0.4126], ["As", 0.3704, 0.6211, 0.4188], ["P", 0.6286, 0.3772, 0.4056], ["As", 0.8757, 0.1146, 0.4127], ["P", 0.6236, 0.8825, 0.4149], ["As", 0.8735, 0.6365, 0.417], ["Ga", 0.0094, 0.2475, 0.3684], ["Ga", 0.2439, 0.0022, 0.3652], ["Ga", 0.0061, 0.7503, 0.3677], ["Ga", 0.2477, 0.5047, 0.367], ["Ga", 0.5065, 0.2483, 0.3643], ["Ga", 0.7433, 0.001, 0.3654], ["Ga", 0.5024, 0.7452, 0.3695], ["Ga", 0.7536, 0.5095, 0.3658], ["P", 0.125, 0.125, 0.3202], ["As", 0.375, 0.375, 0.3202], ["P", 0.125, 0.625, 0.3202], ["As", 0.375, 0.875, 0.3202], ["P", 0.625, 0.125, 0.3202], ["As", 0.875, 0.375, 0.3202], ["P", 0.625, 0.625, 0.3202], ["As", 0.875, 0.875, 0.3202], ["Ga", 0.0044, 0.0, 0.2744], ["Ga", 0.2456, 0.25, 0.2744], ["Ga", 0.0044, 0.5, 0.2744], ["Ga", 0.2456, 0.75, 0.2744], ["Ga", 0.5044, 0.0, 0.2744], ["Ga", 0.7456, 0.25, 0.2744], ["Ga", 0.5044, 0.5, 0.2744], ["Ga", 0.7456, 0.75, 0.2744], ["P", 0.125, 0.375, 0.2287], ["As", 0.375, 0.125, 0.2287], ["P", 0.125, 0.875, 0.2287], ["As", 0.375, 0.625, 0.2287], ["P", 0.625, 0.375, 0.2287], ["As", 0.875, 0.125, 0.2287], ["P", 0.625, 0.875, 0.2287], ["As", 0.875, 0.625, 0.2287], ["Ga", 0.0044, 0.25, 0.1829], ["Ga", 0.2456, 0.0, 0.1829], ["Ga", 0.0044, 0.75, 0.1829], ["Ga", 0.2456, 0.5, 0.1829], ["Ga", 0.5044, 0.25, 0.1829], ["Ga", 0.7456, 0.0, 0.1829], ["Ga", 0.5044, 0.75, 0.1829], ["Ga", 0.7456, 0.5, 0.1829], ["P", 0.125, 0.125, 0.1372], ["As", 0.375, 0.375, 0.1372], ["P", 0.125, 0.625, 0.1372], ["As", 0.375, 0.875, 0.1372], ["P", 0.625, 0.125, 0.1372], ["As", 0.875, 0.375, 0.1372], ["P", 0.625, 0.625, 0.1372], ["As", 0.875, 0.875, 0.1372], ["Ga", 0.0018, 0.0036, 0.0941], ["Ga", 0.2461, 0.2499, 0.0858], ["Ga", 0.0051, 0.5019, 0.0898], ["Ga", 0.2495, 0.7448, 0.0903], ["Ga", 0.4987, 0.0056, 0.0893], ["Ga", 0.7454, 0.2479, 0.0908], ["Ga", 0.5004, 0.5021, 0.0903], ["Ga", 0.7478, 0.7449, 0.0923], ["P", 0.1228, 0.3825, 0.0397], ["As", 0.3715, 0.1196, 0.0348], ["P", 0.1248, 0.8817, 0.0499], ["As", 0.3713, 0.6194, 0.0398], ["P", 0.6188, 0.3711, 0.0438], ["As", 0.8744, 0.1187, 0.046], ["P", 0.6191, 0.8689, 0.0498], ["As", 0.8852, 0.6357, 0.0459], ["Ga", 0.0038, 0.2409, 0.9992], ["Ga", 0.1885, 0.0235, 0.9955], ["Ga", 0.0123, 0.8144, 0.9911], ["Ga", 0.2597, 0.485, 0.9874], ["Ga", 0.4892, 0.2692, 0.9925], ["Ga", 0.7548, 0.9704, 0.0056], ["Ga", 0.5187, 0.7396, 0.0001], ["Ga", 0.7332, 0.518, 0.0095], ["O", 0.1447, 0.7473, 0.5039], ["O", 0.5578, 0.1122, 0.7043], ["O", 0.2118, 0.7861, 0.6498], ["Hf", 0.079, 0.9862, 0.7352], ["O", 0.1536, 0.3358, 0.8118], ["O", 0.22, 0.5801, 0.5853], ["O", 0.7353, 0.05, 0.6584], ["O", 0.2499, 0.3864, 0.675], ["Hf", 0.4466, 0.3584, 0.9004], ["O", 0.6674, 0.4343, 0.5641], ["O", 0.5171, 0.6944, 0.8337], ["O", 0.8829, 0.7966, 0.6629], ["Hf", 0.7237, 0.31, 0.8205], ["O", 0.5417, 0.5155, 0.8916], ["Hf", 0.4259, 0.5047, 0.7022], ["O", 0.2332, 0.2002, 0.513], ["O", 0.5172, 0.0619, 0.5158], ["O", 0.9915, 0.6884, 0.9524], ["O", 0.3362, 0.8826, 0.5864], ["O", 0.2474, 0.6825, 0.7726], ["O", 0.6274, 0.1429, 0.7889], ["O", 0.4339, 0.8027, 0.6646], ["O", 0.7139, 0.2739, 0.506], ["O", 0.1304, 0.5841, 0.835], ["O", 0.3874, 0.1462, 0.7879], ["Hf", 0.7862, 0.0322, 0.8085], ["O", 0.4608, 0.6559, 0.7394], ["Hf", 0.9581, 0.9092, 0.6174], ["O", 0.7266, 0.6829, 0.7739], ["O", 0.4415, 0.5418, 0.635], ["O", 0.6514, 0.8024, 0.52], ["Hf", 0.3409, 0.2823, 0.6306], ["O", 0.8489, 0.5976, 0.7053], ["O", 0.8, 0.5042, 0.9501], ["O", 0.391, 0.8703, 0.4893], ["O", 0.9056, 0.2463, 0.7146], ["O", 0.1023, 0.0087, 0.5887], ["O", 0.2136, 0.561, 0.9367], ["Hf", 0.304, 0.7831, 0.7149], ["Hf", 0.2381, 0.4947, 0.7945], ["O", 0.97, 0.7426, 0.5876], ["Hf", 0.8655, 0.7817, 0.731], ["O", 0.9012, 0.8376, 0.4875], ["O", 0.4767, 0.3197, 0.5896], ["Hf", 0.0326, 0.966, 0.8943], ["O", 0.9325, 0.7257, 0.794], ["O", 0.6234, 0.4907, 0.807], ["O", 0.8491, 0.8543, 0.9762], ["Hf", 0.4841, 0.885, 0.5497], ["O", 0.8495, 0.4204, 0.7841], ["Hf", 0.2275, 0.9654, 0.6367], ["O", 0.6733, 0.061, 0.9661], ["O", 0.8738, 0.6516, 0.8818], ["Hf", 0.6037, 0.4394, 0.6285], ["O", 0.1055, 0.4564, 0.7389], ["Hf", 0.2186, 0.167, 0.8198], ["O", 0.878, 0.3891, 0.4698], ["O", 0.3766, 0.3781, 0.9638], ["Si", 0.7025, 0.036, 0.6058], ["Hf", 0.34, 0.6913, 0.6126], ["O", 0.5627, 0.26, 0.936], ["O", 0.8866, 0.9203, 0.847], ["Hf", 0.9912, 0.3048, 0.7671], ["O", 0.3814, 0.3977, 0.7543], ["Hf", 0.6432, 0.6295, 0.5467], ["O", 0.442, 0.3304, 0.4875], ["Hf", 0.5645, 0.781, 0.7687], ["O", 0.6594, 0.1557, 0.5823], ["Hf", 0.5605, 0.2391, 0.5364], ["O", 0.5741, 0.5627, 0.4952], ["O", 0.9797, 0.3023, 0.5527], ["Hf", 0.8388, 0.4131, 0.5352], ["Hf", 0.8784, 0.6201, 0.6383], ["O", 0.0559, 0.5175, 0.6524], ["Hf", 0.0931, 0.455, 0.5838], ["O", 0.6974, 0.7902, 0.8983], ["O", 0.8704, 0.1978, 0.8055], ["O", 0.8789, 0.9647, 0.7534], ["O", 0.6633, 0.3217, 0.7447], ["O", 0.1871, 0.3029, 0.5943], ["Hf", 0.7559, 0.1606, 0.9241], ["O", 0.8155, 0.6067, 0.5232], ["O", 0.4541, 0.8958, 0.7401], ["Hf", 0.8026, 0.7596, 0.8377], ["O", 0.0354, 0.5197, 0.5171], ["O", 0.4687, 0.9657, 0.8681], ["Hf", 0.0775, 0.6104, 0.9002], ["O", 0.1608, 0.9336, 0.7929], ["O", 0.1277, 0.0866, 0.8652], ["O", 0.1239, 0.1586, 0.9736], ["O", 0.0523, 0.8024, 0.7328], ["O", 0.3531, 0.2186, 0.8684], ["O", 0.8981, 0.0628, 0.9173], ["Hf", 0.5042, 0.125, 0.842], ["Hf", 0.0941, 0.1614, 0.5477], ["Si", 0.157, 0.4913, 0.6897], ["O", 0.6737, 0.8401, 0.7156], ["O", 0.3349, 0.1104, 0.6384], ["O", 0.4618, 0.7915, 0.9467], ["O", 0.1012, 0.1543, 0.7643], ["Hf", 0.5558, 0.9358, 0.6822], ["O", 0.2599, 0.5995, 0.6938], ["Hf", 0.1088, 0.7637, 0.8041], ["O", 0.6118, 0.5127, 0.6955], ["Si", 0.5189, 0.5447, 0.8401], ["O", 0.8236, 0.9782, 0.5852], ["O", 0.6941, 0.1115, 0.864], ["Si", 0.8731, 0.4012, 0.9222], ["Hf", 0.7269, 0.5135, 0.7461], ["O", 0.558, 0.3009, 0.8486], ["O", 0.7081, 0.6048, 0.6175], ["O", 0.045, 0.9917, 0.6677], ["O", 0.8793, 0.2871, 0.9572], ["Hf", 0.5235, 0.8121, 0.8893], ["O", 0.0904, 0.7942, 0.8709], ["O", 0.79, 0.339, 0.8834], ["Hf", 0.7419, 0.208, 0.6945], ["O", 0.4761, 0.3269, 0.679], ["O", 0.9998, 0.4478, 0.9058], ["O", 0.0144, 0.0676, 0.5044], ["Hf", 0.9857, 0.7011, 0.5234], ["O", 0.3821, 0.4907, 0.8354], ["O", 0.4827, 0.7093, 0.569], ["Hf", 0.8039, 0.696, 0.9429], ["O", 0.6702, 0.8851, 0.8119], ["O", 0.1082, 0.9195, 0.953], ["O", 0.6546, 0.6513, 0.9818], ["O", 0.5864, 0.942, 0.6085], ["O", 0.2444, 0.957, 0.7062], ["O", 0.7295, 0.3271, 0.6506], ["Hf", 0.4934, 0.2412, 0.7436], ["O", 0.9136, 0.4936, 0.5915]]}, "definitions": "The barrier for holes is the channel's valence edge less the insulator's, and that for electrons is the insulator's conduction edge less the channel's. By our own rule, the glass's valence edge passes over one filled level for every 20 anions, which in oxides usually puts it 0.2 to 0.7 eV under the highest, and with nitrogen can put it further. Its conduction edge passes over up to as many empty levels that are spread over fewer than ten atoms.", "run_times": ["r²SCAN and HSE06 on the channel's crystal in our DFT code (8 atoms): 49 s on 16 vCPUs (AMD EPYC).", "melt, quench and vibrations of the glass with PET-MAD, 6 runs (99 atoms): 1,576 to 2,757 s each on 4 vCPUs (AMD EPYC).", "r²SCAN relaxation of the glass in our DFT code, 6 runs (99 atoms): 158 to 299 s each on 16 vCPUs (AMD EPYC, Intel Xeon).", "levels of the glass in our DFT code, once with HSE06 and twice with dielectric-dependent PBE0, 6 runs (99 atoms): 419 to 753 s each on 16 vCPUs (AMD EPYC, Intel Xeon).", "melt and quench of the insulator on the channel with PET-MAD, 10 runs (220 atoms): 624 to 1,496 s each on 16 vCPUs (AMD EPYC, Intel Xeon).", "r²SCAN relaxation of the stack in our DFT code, 10 runs (220 atoms): 265 to 751 s each on 16 vCPUs (AMD EPYC, Intel Xeon)."]}